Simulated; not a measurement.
{"material": "Hf0.5Zr0.5O2 with Sn on 6.25% of the cation sites, as a (111) film at 0% biaxial strain", "series": ["Hf0.5Zr0.5O2 with 2 X on cation sites, in a cell of 32 formula units, as a (111) film at 0% strain: the element X changes", "Fluorite oxides with 2 Sn on cation sites, in a cell of 32 formula units, as a (111) film at 0% strain: the host changes", "Hf0.5Zr0.5O2 with 2 Sn on cation sites, in a cell of 32 formula units, as a (111) film: the strain changes"], "method": "Plane-wave PAW DFT in our DFT code, with static nuclei, in a neutral periodic cell of 32 formula units, Hf15Zr15Sn2O64. Structures were searched with the learned potential PET-MAD, which also proposed the steps, and relaxed on r²SCAN+rVV10's forces at the k-point (¼, ¼, ¼). Values in r²SCAN, PBEsol and LDA are each relaxed again in that functional, on its own lattice, and HSE06's are single points on the r²SCAN+rVV10 structures. Energies, gaps and charges are taken on four k-points that include Γ, after a search for lower electronic states, which also tries spin in the main method, and in the others if the gap is narrow. A gap is between the last filled and the first empty level there, a defect's included. The smooth cutoff is centred at 570 eV, or 510 eV in HSE06. The film is a bulk cell with no surfaces, whose plane is held at this strain from the same composition's stress-free polar phase (positive is tensile). It can stretch and shear out of that plane. The polar phase's long axis is a, its polar and spacer layers alternate along b, and its polar axis is c. Space groups are those of the pure oxides. Each phase was tested for a plateau by relaxing its atoms further, towards 0.001 eV/Å, and then its cell if they moved, and any fall of over 0.5 meV per formula unit was kept. The cations are in one fixed quasi-random arrangement. Coordinations are Hoppe's effective ones, with their weighted bond lengths. The search for the tetragonal phase leans against forms in which Hf and Zr lose their eighth bond, and of two searches for a sevenfold phase, one that keeps it whole is preferred to one that half collapses. Each rival phase is clamped to the same plane, in the lowest of the orientations that fit it best. The polar phase has the film's named orientation, and is listed again in its own lowest one, which is the fair match for its rivals. Lattices are in the first one's axes. The orientations that are tried follow the pure phase's shape and symmetry, so with dopants or vacancies an untried one can lie lower. The other methods keep the main one's orientations, which needn't be their lowest, as the functionals differ in how far they favour a denser one. A phase that wasn't found may last in an orientation that fits less well. Two cells' levels are lined up by the mean electrostatic potential at their O atoms. There is no vibrational, surface or interface energy.", "known_errors": ["The checks against measurements give mean differences, for r²SCAN+rVV10 unless another method is named. Our marks were set beforehand. A value's is in brackets, and changes between compositions or stresses have to be within 50% of their size, with 80% going the right way.", "The polar phase's lattice constants, against measured ones of HfO2 with Ce, Y or Zr and of ZrO2: 0.6% off on 16 values (mark 1%). This met our marks.", "The HSE06 gap, against a film of Hf0.5Zr0.5O2: 6% too high on 1 value (mark 10%). This met our marks.", "The tetragonal phase's energy over the monoclinic's at 0 K, against the heats of that change in hot HfO2 and ZrO2: 28% too high on 2 values (mark 30%); the change is 98% off. This missed our marks.", "Whether the dopants with which one lab found a high remanent polarisation (Y, La, Sr, Ba, Nd, Sm and Er) favour polar over monoclinic HfO2, at 6.25%, more than those with a low one (Al, Ga, In, Mg, Co and Ni): 42 of 42 pairs go the right way. This met our marks. The order within either group wasn't tested.", "Which way HfO2's phases move with more Y, Sr, Ba, Mg or Ce, against experiment: 5 of 6 go the right way. This met our marks. The wrong one is Mg's.", "Other dopants weren't checked, nor the effects of vacancies or strain.", "VASP's r²SCAN+rVV10 differs by 6% on 23 energies (of 36 meV per formula unit on average).", "In undoped crystals, on 33 energies (of 47 meV per formula unit on average), the differences from the RPA are 6% for r²SCAN+rVV10, 33% for r²SCAN, 13% for PBEsol, 35% for LDA and 50% for HSE06.", "A doped cell's stress-free phases are searched twice, the second time harder. So a lower form may remain.", "Another quasi-random arrangement of the dopants changed 84 energies between phases by 24% on average, and 28 meV per formula unit at most."], "doubts": ["Some of these results are doubtful; see the notes after them."], "energy_over_the_polar_phase_meV_per_formula_unit": {"monoclinic (P2₁/c)": {"r²SCAN+rVV10": 32.7, "r²SCAN": 11.8, "PBEsol": 24.0, "LDA": 46.4, "HSE06": -3.0, "methods_agree_on_the_sign": "no"}, "antipolar orthorhombic (Pbca)": {"r²SCAN+rVV10": -14.4, "r²SCAN": -9.3, "PBEsol": -11.7, "LDA": -14.3, "HSE06": -7.4, "methods_agree_on_the_sign": "yes"}, "tetragonal (P4₂/nmc)": {"r²SCAN+rVV10": 50.8, "r²SCAN": 50.3, "PBEsol": 47.2, "LDA": 38.7, "HSE06": 48.3, "methods_agree_on_the_sign": "yes"}, "best-oriented polar": {"r²SCAN+rVV10": 0.0, "r²SCAN": 0.0, "PBEsol": 0.0, "LDA": 0.0, "HSE06": 0.0, "methods_agree_on_the_sign": "too close to tell"}}, "lowest_of_these": {"r²SCAN+rVV10": "antipolar", "r²SCAN": "antipolar", "PBEsol": "antipolar", "LDA": "antipolar", "HSE06": "antipolar"}, "changes": {"from": "Hf0.5Zr0.5O2 with Sn on 6.25% of the cation sites, stress-free", "the monoclinic (P2₁/c) phase's energy over that of the polar phase in the film's named orientation, in meV per formula unit": {"r²SCAN+rVV10": 67.0, "r²SCAN": 62.7, "PBEsol": 75.1, "LDA": 85.3, "HSE06": 58.2, "methods_agree_on_the_sign": "yes"}, "the antipolar orthorhombic (Pbca) phase's energy over that of the polar phase in the film's named orientation, in meV per formula unit": {"r²SCAN+rVV10": 1.0, "PBEsol": 0.9, "LDA": 0.7, "HSE06": 0.4, "methods_agree_on_the_sign": "too close to tell"}, "the tetragonal (P4₂/nmc) phase's energy over that of the polar phase in the film's named orientation, in meV per formula unit": {"r²SCAN+rVV10": 0.5, "PBEsol": 0.7, "LDA": 1.6, "HSE06": -0.1, "methods_agree_on_the_sign": "too close to tell", "note": "The other case's record lists a doubt on this."}, "the polar phase's gap, in eV": {"r²SCAN+rVV10": 0.01, "r²SCAN": 0.0, "PBEsol": 0.0, "LDA": 0.01, "HSE06": 0.01, "methods_agree_on_the_sign": "too close to tell"}, "the polar phase's last filled and first empty levels, in eV": {"HSE06": [0.0, 0.01]}}, "phases": {"polar orthorhombic (Pca2₁)": {"search": "PET-MAD relaxed 17 starts, of which 17 kept this phase, and r²SCAN+rVV10 refined 1.", "r²SCAN+rVV10": {"a_b_c_A": [5.257, 5.034, 5.062], "volume_per_cation_site_A3": 33.49, "by_element": {"Sn": {"coordination": 6.5, "bond_A": 2.114, "bader_charge_e": 2.6}, "Hf": {"coordination": 6.8, "bond_A": 2.132, "bader_charge_e": 2.73}, "Zr": {"coordination": 6.8, "bond_A": 2.145, "bader_charge_e": 2.69}, "O": {"coordination": 3.4, "bond_A": 2.136, "bader_charge_e": -1.35}}, "mean_anion_shifts_from_fluorite_A": {"tetragonal_along_a": 0.358, "polar_along_c": 0.28, "antipolar_along_c": 0.284}, "mean_stress_in_the_plane_GPa": -0.2, "rms_shift_from_the_pure_phase_A": 0.04}, "r²SCAN": {"a_b_c_A": [5.277, 5.045, 5.078]}, "PBEsol": {"a_b_c_A": [5.25, 5.031, 5.057]}, "LDA": {"a_b_c_A": [5.202, 4.994, 5.014]}, "gap_eV": {"r²SCAN+rVV10": 4.32, "r²SCAN": 4.3, "PBEsol": 3.64, "LDA": 3.7, "HSE06": 5.42}}, "monoclinic (P2₁/c)": {"search": "PET-MAD relaxed 18 starts, of which 18 kept this phase, and r²SCAN+rVV10 refined 2.", "r²SCAN+rVV10": {"a_b_c_A": [5.066, 5.179, 5.4], "angles_deg": [84.9, 88.4, 90.5], "volume_per_cation_site_A3": 35.26, "by_element": {"Sn": {"coordination": 5.9, "bond_A": 2.072, "bader_charge_e": 2.6}, "Hf": {"coordination": 6.2, "bond_A": 2.116, "bader_charge_e": 2.73}, "Zr": {"coordination": 6.2, "bond_A": 2.126, "bader_charge_e": 2.69}, "O": {"coordination": 3.2, "bond_A": 2.121, "bader_charge_e": -1.35}}, "mean_stress_in_the_plane_GPa": 2.5}, "r²SCAN": {"a_b_c_A": [5.079, 5.191, 5.422], "angles_deg": [84.8, 88.4, 90.6]}, "PBEsol": {"a_b_c_A": [5.065, 5.175, 5.397], "angles_deg": [84.9, 88.3, 90.5]}, "LDA": {"a_b_c_A": [5.025, 5.137, 5.343], "angles_deg": [85.0, 88.3, 90.4]}, "gap_eV": {"r²SCAN+rVV10": 4.57, "r²SCAN": 4.53, "PBEsol": 3.85, "LDA": 3.93, "HSE06": 5.67}, "last_filled_and_first_empty_levels'_shifts_from_the_polar_phase_eV": {"HSE06": [-0.16, 0.08]}}, "antipolar orthorhombic (Pbca)": {"search": "PET-MAD relaxed 19 starts, of which 19 kept this phase, and r²SCAN+rVV10 refined 2.", "r²SCAN+rVV10": {"a_b_c_A": [5.243, 5.02, 5.067], "angles_deg": [90.2, 90.1, 90.3], "volume_per_cation_site_A3": 33.34, "by_element": {"Sn": {"coordination": 6.9, "bond_A": 2.132, "bader_charge_e": 2.6}, "Hf": {"coordination": 6.9, "bond_A": 2.138, "bader_charge_e": 2.73}, "Zr": {"coordination": 6.8, "bond_A": 2.15, "bader_charge_e": 2.69}, "O": {"coordination": 3.5, "bond_A": 2.141, "bader_charge_e": -1.35}}, "mean_stress_in_the_plane_GPa": 1.3}, "r²SCAN": {"a_b_c_A": [5.257, 5.033, 5.082], "angles_deg": [90.1, 90.2, 90.4]}, "PBEsol": {"a_b_c_A": [5.238, 5.016, 5.061], "angles_deg": [90.2, 90.1, 90.3]}, "LDA": {"a_b_c_A": [5.196, 4.978, 5.018], "angles_deg": [90.2, 90.0, 90.3]}, "gap_eV": {"r²SCAN+rVV10": 4.33, "r²SCAN": 4.29, "PBEsol": 3.69, "LDA": 3.75, "HSE06": 5.43}, "last_filled_and_first_empty_levels'_shifts_from_the_polar_phase_eV": {"HSE06": [-0.11, -0.1]}}, "tetragonal (P4₂/nmc)": {"search": "PET-MAD relaxed 27 starts, of which 27 kept this phase, and r²SCAN+rVV10 refined 4.", "r²SCAN+rVV10": {"a_b_c_A": [5.218, 5.063, 5.067], "angles_deg": [89.7, 90.4, 90.1], "volume_per_cation_site_A3": 33.47, "by_element": {"Sn": {"coordination": 5.6, "bond_A": 2.061, "bader_charge_e": 2.59}, "Hf": {"coordination": 6.4, "bond_A": 2.131, "bader_charge_e": 2.74}, "Zr": {"coordination": 6.5, "bond_A": 2.149, "bader_charge_e": 2.7}, "O": {"coordination": 3.2, "bond_A": 2.135, "bader_charge_e": -1.35}}, "mean_stress_in_the_plane_GPa": 0.0, "rms_shift_from_the_pure_phase_A": 0.11, "share_of_Hf_and_Zr_with_eight_bonds_of_those_that_vacancies_allow": 1}, "r²SCAN": {"a_b_c_A": [5.251, 5.079, 5.086], "angles_deg": [89.6, 90.2, 89.9]}, "PBEsol": {"a_b_c_A": [5.2, 5.057, 5.06], "angles_deg": [89.7, 90.5, 90.3]}, "LDA": {"a_b_c_A": [5.134, 5.017, 5.021], "angles_deg": [89.7, 90.7, 90.5]}, "gap_eV": {"r²SCAN+rVV10": 4.69, "r²SCAN": 4.65, "PBEsol": 4.02, "LDA": 4.01, "HSE06": 5.79}, "last_filled_and_first_empty_levels'_shifts_from_the_polar_phase_eV": {"HSE06": [-0.15, 0.22]}}, "non-polar orthorhombic (Pbcn)": {"search": "PET-MAD relaxed 2 starts, of which 0 kept this phase, and r²SCAN+rVV10 refined 1.", "not_found": "In r²SCAN+rVV10 it relaxed to a structure nearer to the monoclinic phase. It ended 0.19 Å rms from the pure monoclinic phase, with 0 atoms over 0.7 Å from its sites, and 39% of the way to the Pbcn phase. That end lies at +30.5 meV per formula unit from the polar phase."}, "best-oriented polar": {"search": "PET-MAD relaxed 21 starts, of which 21 kept this phase, and r²SCAN+rVV10 refined 2.", "r²SCAN+rVV10": {"a_b_c_A": [5.257, 5.034, 5.062], "volume_per_cation_site_A3": 33.49, "by_element": {"Sn": {"coordination": 6.5, "bond_A": 2.114, "bader_charge_e": 2.6}, "Hf": {"coordination": 6.8, "bond_A": 2.132, "bader_charge_e": 2.73}, "Zr": {"coordination": 6.8, "bond_A": 2.145, "bader_charge_e": 2.69}, "O": {"coordination": 3.4, "bond_A": 2.136, "bader_charge_e": -1.35}}, "mean_stress_in_the_plane_GPa": -0.2}, "r²SCAN": {"a_b_c_A": [5.277, 5.045, 5.078]}, "PBEsol": {"a_b_c_A": [5.25, 5.031, 5.057]}, "LDA": {"a_b_c_A": [5.202, 4.994, 5.014]}, "gap_eV": {"r²SCAN+rVV10": 4.32, "r²SCAN": 4.3, "PBEsol": 3.64, "LDA": 3.7, "HSE06": 5.42}, "last_filled_and_first_empty_levels'_shifts_from_the_polar_phase_eV": {"HSE06": [0.0, 0.0]}}}, "r²SCAN+rVV10_structure_of_the_polar_phase": {"cell_A": [[10.513, -0.004, -0.004], [0.004, 10.069, -0.004], [0.004, -0.004, 10.125]], "fractional_positions": {"Sn": "0.0195 0.0063 0.0051; 0.2310 0.5064 0.2560", "Hf": "0.0162 0.0093 0.4990; 0.9823 0.2399 0.7494; 0.0142 0.5083 0.5021; 0.9838 0.7401 0.2511; 0.2666 0.2408 0.5008; 0.2657 0.7410 0.4991; 0.4849 0.2437 0.2513; 0.4837 0.2421 0.7500; 0.5163 0.5097 0.9994; 0.5164 0.5077 0.4994; 0.4848 0.7400 0.2484; 0.7335 0.0102 0.7499; 0.7655 0.2413 0.9979; 0.7659 0.2405 0.4992; 0.7658 0.7436 0.0007", "Zr": "0.9853 0.2411 0.2499; 0.0154 0.5092 0.9988; 0.9841 0.7441 0.7498; 0.2366 0.0078 0.2509; 0.2332 0.0090 0.7496; 0.2655 0.2441 0.0001; 0.2337 0.5084 0.7478; 0.2663 0.7395 0.9998; 0.5148 0.0096 0.9997; 0.5155 0.0084 0.4990; 0.4844 0.7414 0.7485; 0.7345 0.0084 0.2479; 0.7347 0.5076 0.2493; 0.7345 0.5083 0.7503; 0.7654 0.7422 0.4999", "O": "0.1341 0.1421 0.1254; 0.1175 0.1452 0.3766; 0.1326 0.1466 0.6255; 0.1117 0.1433 0.8763; 0.0674 0.4101 0.1815; 0.1827 0.4097 0.4348; 0.0638 0.4107 0.6811; 0.1834 0.4107 0.9294; 0.1361 0.6427 0.1277; 0.1163 0.6435 0.3760; 0.1330 0.6457 0.6242; 0.1160 0.6452 0.8755; 0.0665 0.9081 0.1832; 0.1841 0.9106 0.4326; 0.0645 0.9125 0.6789; 0.1831 0.9107 0.9315; 0.3851 0.1100 0.1266; 0.3673 0.1065 0.3759; 0.3835 0.1065 0.6254; 0.3648 0.1083 0.8750; 0.3166 0.3424 0.1833; 0.4333 0.3397 0.4315; 0.3156 0.3388 0.6805; 0.4341 0.3417 0.9293; 0.3878 0.6082 0.1221; 0.3646 0.6038 0.3707; 0.3833 0.6058 0.6211; 0.3669 0.6048 0.8732; 0.3182 0.8405 0.1807; 0.4335 0.8371 0.4301; 0.3143 0.8392 0.6793; 0.4322 0.8415 0.9286; 0.6348 0.1463 0.1248; 0.6169 0.1462 0.3748; 0.6336 0.1457 0.6251; 0.6147 0.1457 0.8745; 0.5663 0.4107 0.1799; 0.6829 0.4096 0.4311; 0.5646 0.4108 0.6802; 0.6838 0.4109 0.9313; 0.6350 0.6454 0.1250; 0.6147 0.6438 0.3748; 0.6333 0.6435 0.6246; 0.6159 0.6458 0.8761; 0.5660 0.9102 0.1807; 0.6838 0.9112 0.4304; 0.5656 0.9114 0.6808; 0.6835 0.9114 0.9305; 0.8857 0.1041 0.1196; 0.8671 0.1056 0.3734; 0.8831 0.1050 0.6226; 0.8617 0.1098 0.8709; 0.8172 0.3380 0.1789; 0.9323 0.3404 0.4311; 0.8153 0.3390 0.6792; 0.9326 0.3415 0.9286; 0.8846 0.6066 0.1254; 0.8671 0.6052 0.3760; 0.8838 0.6060 0.6258; 0.8653 0.6101 0.8761; 0.8162 0.8382 0.1819; 0.9348 0.8400 0.4303; 0.8150 0.8410 0.6810; 0.9327 0.8434 0.9327"}}, "notes_on_the_results": {"doubts": ["The cell that is listed as the monoclinic phase is strongly distorted, and lies 32% of the way to the tetragonal phase."]}, "run_times": ["one phase's search with PET-MAD, and its r²SCAN+rVV10 relaxations in our DFT code, 10 runs (96 atoms): 169 to 606 s each on 8 vCPUs (AMD EPYC, Intel Xeon).", "tighter r²SCAN+rVV10 relaxations of the phases in our DFT code, 6 runs (96 atoms): 68 to 115 s each on 8 vCPUs (AMD EPYC 9755).", "one phase's r²SCAN+rVV10 relaxations in our DFT code as a clamped film, with starts and steps from PET-MAD, 6 runs (96 atoms): 128 to 850 s each on 8 vCPUs (AMD EPYC 9755, Intel Xeon).", "r²SCAN+rVV10 single points in our DFT code, with a search for lower electronic states and Bader charges (96 atoms): 2,017 s on 8 vCPUs (AMD EPYC 9755).", "the phases, bands and saddle relaxed again in r²SCAN, in our DFT code, with steps from PET-MAD (96 atoms): 2,859 s on 8 vCPUs (AMD EPYC 9755).", "tighter r²SCAN relaxations of the phases in our DFT code (96 atoms): 345 s on 8 vCPUs (AMD EPYC 9755).", "r²SCAN single points in our DFT code, with a search for lower electronic states (96 atoms): 1,111 s on 8 vCPUs (AMD EPYC 9755).", "the phases, bands and saddle relaxed again in PBEsol, in our DFT code, with steps from PET-MAD (96 atoms): 1,409 s on 8 vCPUs (AMD EPYC 9755).", "tighter PBEsol relaxations of the phases in our DFT code (96 atoms): 206 s on 8 vCPUs (AMD EPYC 9755).", "PBEsol single points in our DFT code, with a search for lower electronic states (96 atoms): 293 s on 8 vCPUs (AMD EPYC 9755).", "the phases, bands and saddle relaxed again in LDA, in our DFT code, with steps from PET-MAD (96 atoms): 2,432 s on 8 vCPUs (AMD EPYC 9755).", "tighter LDA relaxations of the phases in our DFT code (96 atoms): 270 s on 8 vCPUs (AMD EPYC 9755).", "LDA single points in our DFT code, with a search for lower electronic states (96 atoms): 243 s on 8 vCPUs (AMD EPYC 9755).", "HSE06 single points in our DFT code, with a search for lower electronic states, 2 runs (96 atoms): 73 to 102 s each on one H100.", "r²SCAN+rVV10 single points in our DFT code, with a search for lower electronic states (96 atoms): 208 s on 8 vCPUs (AMD EPYC 9755)."]}